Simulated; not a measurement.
{"formula": "Pb3Bi2S6", "space_group": "Cmcm", "property": "the elastic constants, and the bulk, shear and Young's moduli", "method": {"name": "small strains, starting from the crystal as relaxed in r²SCAN", "program": "VASP 6.6.1", "run_in": "r²SCAN", "as_run": ["VASP strained the relaxed crystal, in r²SCAN."], "in_general": "The cell is strained slightly along each independent direction, its atoms are relaxed, and the elastic constants are read from the stresses, in the ground state's own method and magnetic order. The moduli are Hill's means for a dense polycrystal at 0 K. They say how a perfect crystal gives at first, and nothing of when it yields or breaks. Our DFT code, VASP or ABINIT gives the forces and stresses, and our own scripts fit the constants to them. Outside our DFT code they also relax the atoms, and they correct VASP's stress for its cutoff.", "caveats": ["The real crystal has Pb and Bi mixed almost equally on two sites. This is an ordered model of it, with Bi on the one that it seems to prefer."]}, "notes": ["VASP strained the relaxed crystal, in r²SCAN."], "caution": "Some of these results are doubtful; see the notes after them.", "structure": {"cell": {"a": 4.111, "b": 13.511, "c": 20.828}, "sites": [["Pb", "4c", 0, 0.1865, 0.25], ["Bi", "8f", 0, 0.0847, 0.6328], ["Pb", "8f", 0, 0.3577, 0.5478], ["S", "4a", 0, 0, 0], ["S", "4c", 0, 0.8307, 0.25], ["S", "8f", 0, 0.2727, 0.1057], ["S", "8f", 0, 0.4529, 0.6637]], "relaxed_in": "r²SCAN", "starting_structure": "a guess, made by exchanging Pb and Bi on two sites of an entry of the Crystallography Open Database"}, "values": {"bulk_modulus_in_GPa": 48, "shear_modulus_in_GPa": 18, "Young's_modulus_in_GPa": 48}, "notes_on_the_results": {"notes": ["Elastic constants in GPa (atoms relaxed under strains of about 1%, x along a and y in the plane of a and b): C₁₁ = 90.4, C₁₂ = 34.4, C₁₃ = 26.3, C₂₂ = 67.5, C₂₃ = 32.2, C₃₃ = 87.9, C₄₄ = 5.4, C₅₅ = 19.3, C₆₆ = 34.4.", "A polycrystal, by Hill's mean: bulk modulus 47.8 GPa, shear modulus 18.2 GPa, Young's modulus 48.4 GPa, Poisson's ratio 0.33. The crystal is so anisotropic that the mean is only a rough guide, since Reuss's and Voigt's bounds put the shear modulus between 14.3 and 22.0 GPa."]}, "run_times": {"this_calculation": ["The learned potential PET-OMat, finite-difference Hessian to precondition DFT's relaxation, 7 runs (22 atoms): 11 to 15 s each on 4 vCPUs (AMD EPYC), summing to 96 s.", "VASP, r²SCAN relaxation in a fixed cell for the elastic constants, 6 runs (22 atoms, 90 k-points): from 21 min (3 steps) to 47 min (4 steps) on 32 vCPUs (AMD EPYC), summing to 3.3 h.", "VASP, r²SCAN relaxation in a fixed cell for the elastic constants (22 atoms, 90 k-points, 2 steps): 17 min on 16 vCPUs (Intel Xeon).", "VASP, r²SCAN single point for the elastic constants (22 atoms, 90 k-points): 7.1 min on 16 vCPUs (Intel Xeon).", "Together these used 111 vCPU-hours."]}}